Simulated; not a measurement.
{"formula": "Sr5Sb2OS", "space_group": "P4/mmm", "property": "spin–orbit splittings at the band edges", "method": {"name": "r²SCAN with spin–orbit coupling", "program": "dft", "known_error": "In our tests on 11 semiconductors with no atom heavier than tellurium, r²SCAN's split-off energies were typically 5% under the measured ones (in Carrier and Wei, arXiv:cond-mat/0403409), while its gaps are usually too narrow, and its spin splittings have had only one test against measurement (Sakano et al., arXiv:1205.3005)."}, "notes": ["The bands, and so the gap, were made self-consistent with spin–orbit coupling, with no atom moved.", "The crystal has an inversion, which with time reversal keeps every level twofold, so no band's spins are split.", "The remaining notes are on the crystal's structure and ground state.", "The gap in r²SCAN+rVV10 is typically 20 to 30% too narrow, by our tests.", "With spin–orbit coupling a gap in r²SCAN+rVV10 is usually too narrow, so it needn't be nearer the real one than the gap without."], "caution": "Some of these results are doubtful; see the notes after them.", "values": {"r²SCAN_gap_without_the_coupling_eV": 1.33, "r²SCAN_gap_with_the_coupling_eV": 1.15, "valence_top_at": "Γ", "conduction_bottom_at": "Γ", "valence_spin_splitting_meV": 0, "valence_spin_splitting_coefficient_α_eV_Å": 0, "conduction_spin_splitting_meV": 0, "conduction_spin_splitting_coefficient_α_eV_Å": 0}, "structure": {"cell": {"a": 4.852, "c": 11.596}, "sites": [["Sr", "1a", 0, 0, 0], ["Sr", "2e", 0, 0.5, 0.5], ["Sr", "2h", 0.5, 0.5, 0.2475], ["Sb", "2g", 0, 0, 0.2911], ["O", "1d", 0.5, 0.5, 0.5], ["S", "1c", 0.5, 0.5, 0]], "relaxed_in": "r²SCAN+rVV10", "starting_structure": "a calculated one from the Alexandria database"}, "ground_state": {"method": "r²SCAN+rVV10", "program": "dft", "energy_above_hull_meV_per_atom": 70, "magnetic_order": "none"}, "notes_on_the_results": {"notes": ["Without the coupling, the valence edge at Γ has three levels within 470 meV. With it, the second pair of levels there lies 247 meV lower than the first, and the third 720 meV lower. The closest fit to one threefold level has a split-off energy of 427 meV. That doesn't count as a value, since levels so far apart may be unrelated, and fit by chance.", "Without the coupling, the conduction edge isn't a threefold level that lies clear of the other bands, so it gets no split-off energy."]}, "run_times": {"this_property": ["r²SCAN single point, 2 runs (9 atoms): 7 s (32 k-points) and 12 s (144 k-points) on 4 vCPUs (AMD EPYC).", "r²SCAN single point with band energies, 2 runs (9 atoms, 32 k-points): 9 s (bands at 7 k-points) and 14 s (bands at 46 k-points) on 4 vCPUs (AMD EPYC).", "r²SCAN+SOC single point with band energies (9 atoms, 32 k-points, with a search for the band edges over many further k-points): 11 s on 16 vCPUs (AMD EPYC).", "Together these used 5.7 vCPU-minutes."]}}